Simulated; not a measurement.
{"formula": "SrPd3Ga9", "space_group": "C2/m", "property": "Bader charges", "method": {"name": "r²SCAN, with Bader's analysis of the density", "program": "our DFT code", "known_error": "In our tests on over 100 crystals, our DFT code's and VASP's mean charges of an element differed by 0.01 e in the median, and by about 0.3 e at most, in perchlorates, where our DFT code's match a calculation with all the electrons."}, "notes": ["Sites are numbered by element in the order of the structure's list, and are given only where an element's atoms differ by 0.05 e or more.", "A Bader charge is not an oxidation state: in a salt it's usually smaller, and in an alloy it also counts how the atoms share the space.", "Our own script averages the atoms' charges, and gives any maximum of the density on a bond between two like atoms of a non-metal or metalloid to those atoms.", "Electrons between the atoms, as in an electride, count as an atom's unless the density has a maximum there."], "values": {"mean_charges_e": {"Sr": 1.33, "Pd": -0.68, "Ga": 0.08}, "charges_of_unlike_sites_e": {"Pd1": -0.73, "Pd2": -0.66, "Ga1": -0.05, "Ga2": 0.1, "Ga3": 0.1}, "mean_basin_volumes_Å3": {"Sr": 17.6, "Pd": 18.6, "Ga": 16.6}}, "structure": {"cell": {"a": 5.475, "b": 12.702, "c": 6.896, "beta": 111.93}, "sites": [["Sr", "2a", 0, 0, 0], ["Pd", "2d", 0, 0.5, 0.5], ["Pd", "4e", 0.25, 0.25, 0], ["Ga", "2c", 0, 0, 0.5], ["Ga", "8j", 0.1025, 0.3899, 0.2148], ["Ga", "8j", 0.1797, 0.1797, 0.3479]], "relaxed_in": "r²SCAN", "starting_structure": "a calculated one from the Alexandria database"}, "ground_state": {"method": "r²SCAN", "program": "our DFT code", "energy_above_hull_meV_per_atom": 111, "magnetic_order": "none"}, "run_times": {"this_property": ["Our DFT code, r²SCAN single point with Bader charges (13 atoms, 384 k-points): 34 s on 16 vCPUs (Intel Xeon)."]}}